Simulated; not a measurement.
{"material": "amorphous SiO₂/largely crystalline HfO₂ with an oxide layer of 50% Ge and 50% In", "family": "dipole layers between amorphous silica and largely crystalline hafnia", "design": {"dopant": "In", "codopant": "Ge", "share": 50}, "added_cations_1e14_per_cm2": {"Ge": 3.63, "In": 3.63}, "method": "Learned potentials made this structure. NEP89 quenched the two films, and PET-MAD relaxed them, and then, with every mass set to 25 u, melted the middle of the stack at 5000 K, held it at 3200 K for 4.5 ps, cooled it to 1400 K in 9 ps and then to 100 K, and relaxed it. r²SCAN at 500 eV (PAW, Γ point, dipole correction) then relaxed it for up to 12 steps, towards 0.12 eV/Å. Atoms tagged 0 stayed where the potentials put them, and those tagged 2 moved as one body. The undoped stacks' and crystalline oxides' values were calculated beforehand in the DFT code, with the same PAW files. A threshold shift is the vacuum step of a blank, which is the same stack with a layer of HfO₂, less this stack's.", "check_against_measurements": "This method missed its check: for six elements, differences between mean shifts were 0.32 V off, where 0.25 was allowed and predicting no change gives 0.44. That supports a large change's direction, and not its size. The other quantities are unchecked. No measured shift was compared for Ge. No measured shift was compared for In.", "limits": "There is no silicon channel, gate metal or fixed charge, and the layer was put at the interface by hand. The potentials have no explicit long-range electrostatics. PET-MAD's energies favour large dipoles more than r²SCAN's do, so it probably exaggerates differences between layers. The slab's free faces can set its gap. The melt's height is fixed by an assumed volume for each oxide, which the added thickness mostly repeats.", "note": "This is one small glass. Its step scatters from glass to glass by 0.6 to 1.2 V, depending on the layer, so only the mean of many is a prediction. A state's shares are as the DFT code divides it among the atoms, and another division would give other shares.", "zero_of_the_shifts": "The blank only adds HfO₂ to HfO₂, which should shift nothing, yet its vacuum step lies 0.26 ± 0.05 V from that of the stack with no layer, for an unknown cause. So the zero of these shifts is unsure by about that much, and those from the blank were mostly more negative than the measured ones. This layer's mean shift is negative from the blank and positive from the stack with no layer, so the calculation doesn't show which way it moves a threshold.", "threshold_shift_of_all_cells_V": {"mean": -0.031, "standard_error": 0.067, "cells": 126, "mean_from_the_stack_with_no_layer": 0.234}, "r2SCAN": {"vacuum_step_hafnia_less_silica_eV": -0.839, "slab_gap_eV": 3.148, "highest_filled_state_shares": {"Si": 0.0, "O": 0.94, "Hf": 0.06, "Ge": 0.0, "In": 0.0}, "lowest_empty_state_shares": {"Si": 0.09, "O": 0.6, "Hf": 0.01, "Ge": 0.06, "In": 0.25}, "threshold_shift_V": -1.183, "largest_force_left_eV_per_angstrom": 0.119, "dopants": {"Ge": {"effective_coordination_number": 4.13, "oxygen_bond_angstrom": 1.763, "share_of_its_oxygens_on_Si": 0.47, "share_of_its_oxygens_on_Hf": 0.47}, "In": {"effective_coordination_number": 4.49, "oxygen_bond_angstrom": 2.098, "share_of_its_oxygens_on_Si": 0.75, "share_of_its_oxygens_on_Hf": 0.25}}, "Si_O_Si_bridges": 37, "oxygens_on_one_Si": 22, "O_O_bonds": 0}, "structure_from_the_learned_potentials": {"cell_angstrom": [10.5, 10.5, 29.0], "elements": "Si O Si O Si O Si Si O O O Si O Si O O O Si O O O O Si O Si O O O O Si O O O O O O Si Si Si Si Si O O O O O Si O O O O O O O O O Si O O O Si Si O O O Si O Si O O Si Si O O Hf Hf O O Hf O Hf O O O O Hf Hf O Hf O Hf O O Hf O O O O O Hf O Hf O O O O Hf O O O O Hf O O Hf O O Hf Hf O O Hf O Hf Hf O Hf O O O Hf O O O Hf O O O O O O Hf Hf O Ge O O Ge In In O O O In O O O Ge In O O O O O O Ge", "tags": "0101000011111101111111011001100100101110100001111000001000010100110100101212211221211221122211122111212111112212111122111222121212212212221212221111111111111111111111", "positions_angstrom": [[3.743, 9.258, 7.235], [5.433, 4.372, 10.353], [0.996, 9.025, 6.394], [2.812, 1.521, 13.299], [5.669, 6.847, 7.402], [3.729, 0.395, 7.449], [1.188, 6.043, 6.074], [9.689, 3.949, 5.843], [8.046, 7.878, 10.78], [8.22, 4.091, 12.769], [6.897, 6.623, 12.699], [8.623, 0.303, 8.882], [1.482, 7.749, 10.587], [1.5, 3.948, 10.649], [6.398, 7.084, 8.827], [10.462, 8.001, 15.624], [5.426, 1.038, 13.432], [7.939, 4.21, 16.252], [0.252, 4.536, 9.823], [8.357, 9.149, 8.604], [5.548, 4.036, 13.808], [0.946, 2.474, 11.094], [3.985, 4.706, 6.196], [6.717, 9.458, 12.448], [4.138, 1.097, 12.451], [5.349, 4.508, 5.27], [6.988, 3.467, 7.104], [9.179, 0.503, 10.405], [1.53, 10.263, 10.138], [10.188, 5.199, 8.509], [9.614, 4.097, 7.47], [1.86, 5.195, 11.69], [8.946, 6.193, 8.793], [3.477, 3.138, 6.434], [10.023, 6.287, 11.973], [4.702, 2.614, 8.516], [2.783, 2.992, 16.666], [7.564, 8.092, 12.329], [4.392, 3.198, 9.996], [4.295, 1.884, 7.132], [5.033, 4.321, 15.257], [2.595, 9.152, 6.086], [4.532, 5.652, 7.446], [8.241, 4.316, 5.138], [0.747, 9.041, 8.005], [4.424, 2.117, 11.209], [1.047, 6.606, 11.826], [6.139, 2.915, 18.399], [1.525, 7.505, 13.187], [8.18, 1.117, 6.1], [0.695, 7.567, 5.727], [9.844, 1.242, 8.109], [0.072, 10.287, 5.906], [0.232, 5.026, 5.257], [2.483, 7.489, 15.72], [2.716, 5.594, 5.671], [6.854, 4.629, 5.952], [5.634, 1.477, 6.319], [7.288, 1.22, 8.51], [7.001, 4.763, 19.906], [9.772, 1.103, 6.458], [6.794, 0.188, 13.547], [5.046, 8.304, 6.899], [3.22, 8.6, 8.628], [2.854, 3.734, 9.831], [7.973, 7.562, 9.2], [6.85, 6.189, 6.462], [1.732, 8.852, 9.301], [0.929, 5.877, 7.686], [10.278, 2.436, 5.659], [1.345, 8.157, 14.831], [7.044, 1.832, 7.014], [3.775, 10.352, 18.19], [3.07, 3.028, 21.85], [2.582, 10.052, 19.695], [1.821, 6.52, 23.436], [5.924, 4.775, 23.86], [7.048, 10.127, 15.032], [0.132, 8.187, 18.415], [0.674, 4.771, 23.862], [1.821, 3.022, 23.436], [4.083, 1.366, 20.252], [8.319, 3.022, 21.85], [8.014, 1.198, 13.081], [1.603, 4.777, 19.847], [9.733, 8.27, 22.332], [7.071, 3.023, 23.436], [9.349, 6.546, 18.246], [2.342, 2.825, 19.906], [0.677, 8.271, 23.856], [4.483, 8.274, 22.332], [5.598, 10.024, 22.046], [3.865, 6.102, 17.999], [5.494, 4.804, 18.613], [6.793, 1.152, 20.083], [0.676, 1.273, 23.859], [8.318, 6.526, 21.849], [8.476, 1.36, 18.098], [4.277, 8.182, 20.024], [5.259, 1.108, 18.684], [3.117, 4.776, 23.808], [8.081, 6.5, 19.788], [0.347, 6.519, 22.046], [4.239, 4.857, 20.18], [7.104, 8.335, 20.234], [7.985, 2.844, 15.379], [8.187, 10.17, 19.62], [9.093, 9.421, 17.757], [0.349, 3.023, 22.046], [3.068, 10.022, 21.848], [10.114, 0.528, 15.654], [9.734, 4.771, 22.333], [6.288, 4.593, 16.384], [6.353, 6.754, 18.447], [10.384, 1.053, 17.585], [8.745, 5.403, 15.535], [8.368, 1.276, 23.808], [1.82, 10.021, 23.433], [1.105, 1.202, 14.339], [9.494, 4.751, 20.146], [3.421, 2.825, 18.168], [9.734, 1.273, 22.332], [5.926, 1.273, 23.861], [7.07, 6.524, 23.435], [8.011, 2.785, 19.583], [3.118, 8.273, 23.806], [2.759, 6.428, 19.726], [3.118, 1.274, 23.801], [9.566, 8.351, 20.144], [8.365, 4.774, 23.804], [4.483, 4.774, 22.333], [8.627, 4.002, 17.721], [8.369, 8.273, 23.808], [8.318, 10.024, 21.85], [0.054, 4.818, 18.415], [5.597, 3.023, 22.047], [3.068, 6.523, 21.849], [5.926, 8.276, 23.859], [9.382, 1.25, 20.276], [0.345, 10.022, 22.046], [4.094, 5.612, 15.398], [4.486, 1.273, 22.33], [7.072, 10.023, 23.437], [5.597, 6.525, 22.045], [0.303, 0.868, 10.924], [1.049, 10.028, 18.197], [1.935, 4.428, 16.59], [5.768, 8.313, 19.095], [2.161, 9.42, 12.328], [8.861, 6.004, 13.627], [1.517, 1.136, 20.186], [6.316, 9.81, 18.349], [1.714, 8.166, 19.834], [6.301, 4.722, 12.094], [8.7, 8.165, 13.524], [0.566, 2.841, 18.408], [1.793, 9.66, 14.455], [2.806, 6.014, 16.572], [8.832, 9.335, 15.528], [0.45, 0.154, 12.507], [4.143, 3.053, 15.786], [10.37, 2.662, 13.819], [3.929, 10.1, 11.835], [1.765, 1.834, 16.202], [1.376, 6.483, 17.937], [8.633, 2.677, 13.754]]}, "structure_after_r2SCAN": {"cell_angstrom": [10.5, 10.5, 29.0], "elements": "Si O Si O Si O Si Si O O O Si O Si O O O Si O O O O Si O Si O O O O Si O O O O O O Si Si Si Si Si O O O O O Si O O O O O O O O O Si O O O Si Si O O O Si O Si O O Si Si O O Hf Hf O O Hf O Hf O O O O Hf Hf O Hf O Hf O O Hf O O O O O Hf O Hf O O O O Hf O O O O Hf O O Hf O O Hf Hf O O Hf O Hf Hf O Hf O O O Hf O O O Hf O O O O O O Hf Hf O Ge O O Ge In In O O O In O O O Ge In O O O O O O Ge", "tags": "0101000011111101111111011001100100101110100001111000001000010100110100101212211221211221122211122111212111112212111122111222121212212212221212221111111111111111111111", "positions_angstrom": [[3.743, 9.258, 7.235], [5.319, 4.427, 10.281], [0.996, 9.025, 6.394], [2.805, 1.296, 13.103], [5.669, 6.847, 7.402], [3.729, 0.395, 7.449], [1.188, 6.043, 6.074], [9.689, 3.949, 5.843], [8.097, 7.891, 10.731], [8.38, 3.978, 12.506], [6.989, 6.516, 12.59], [8.618, 0.28, 8.857], [1.52, 7.63, 10.475], [1.442, 3.84, 10.643], [6.398, 7.084, 8.827], [10.587, 7.799, 15.514], [5.433, 0.906, 13.365], [8.025, 3.951, 16.008], [0.238, 4.487, 9.798], [8.342, 9.137, 8.529], [5.774, 3.841, 13.542], [0.839, 2.382, 11.054], [3.985, 4.706, 6.196], [6.714, 9.339, 12.404], [4.2, 0.984, 12.324], [5.349, 4.508, 5.27], [6.988, 3.467, 7.104], [9.174, 0.407, 10.374], [1.532, 10.194, 10.142], [10.188, 5.199, 8.509], [9.614, 4.097, 7.47], [1.831, 5.075, 11.68], [8.946, 6.193, 8.793], [3.477, 3.138, 6.434], [10.054, 6.306, 11.843], [4.702, 2.614, 8.516], [2.984, 2.77, 16.344], [7.608, 8.015, 12.282], [4.358, 3.177, 9.985], [4.295, 1.884, 7.132], [5.188, 4.117, 14.958], [2.595, 9.152, 6.086], [4.532, 5.652, 7.446], [8.241, 4.316, 5.138], [0.747, 9.041, 8.005], [4.518, 2.086, 11.168], [1.097, 6.541, 11.732], [6.271, 2.519, 18.045], [1.622, 7.41, 13.07], [8.18, 1.117, 6.1], [0.695, 7.567, 5.727], [9.844, 1.242, 8.109], [0.072, 10.287, 5.906], [0.232, 5.026, 5.257], [2.645, 7.293, 15.535], [2.716, 5.594, 5.671], [6.854, 4.629, 5.952], [5.634, 1.477, 6.319], [7.288, 1.22, 8.51], [7.075, 4.359, 19.58], [9.772, 1.103, 6.458], [6.832, 0.106, 13.447], [5.046, 8.304, 6.899], [3.22, 8.6, 8.628], [2.789, 3.589, 9.825], [7.982, 7.568, 9.167], [6.85, 6.189, 6.462], [1.735, 8.801, 9.291], [0.929, 5.877, 7.686], [10.278, 2.436, 5.659], [1.471, 7.995, 14.723], [7.044, 1.832, 7.014], [3.94, 9.984, 17.807], [3.198, 2.63, 21.498], [2.736, 9.665, 19.291], [1.949, 6.122, 23.085], [6.052, 4.376, 23.509], [7.161, 10.097, 14.928], [0.249, 7.81, 18.076], [0.803, 4.373, 23.511], [1.95, 2.624, 23.085], [4.192, 0.976, 19.878], [8.448, 2.624, 21.499], [8.009, 1.09, 12.833], [1.69, 4.447, 19.551], [9.861, 7.872, 21.981], [7.2, 2.624, 23.085], [9.438, 6.188, 17.922], [2.498, 2.539, 19.55], [0.805, 7.873, 23.505], [4.612, 7.876, 21.98], [5.727, 9.626, 21.695], [3.98, 5.742, 17.689], [5.558, 4.388, 18.298], [6.906, 0.765, 19.787], [0.805, 0.875, 23.508], [8.446, 6.127, 21.498], [8.569, 1.018, 17.792], [4.387, 7.814, 19.678], [5.43, 0.707, 18.341], [3.246, 4.378, 23.457], [8.178, 6.099, 19.46], [0.475, 6.121, 21.695], [4.31, 4.441, 19.866], [7.178, 7.924, 19.951], [7.979, 2.626, 15.099], [8.26, 9.734, 19.331], [9.163, 9.038, 17.554], [0.477, 2.625, 21.695], [3.196, 9.624, 21.497], [10.264, 0.335, 15.65], [9.862, 4.372, 21.982], [6.387, 4.368, 16.141], [6.456, 6.35, 18.131], [10.57, 0.736, 17.686], [8.868, 5.138, 15.326], [8.497, 0.878, 23.456], [1.948, 9.623, 23.082], [1.122, 1.016, 14.299], [9.586, 4.382, 19.818], [3.616, 2.707, 17.857], [9.862, 0.875, 21.981], [6.054, 0.874, 23.51], [7.198, 6.125, 23.084], [8.084, 2.415, 19.242], [3.247, 7.874, 23.455], [2.863, 6.072, 19.407], [3.246, 0.876, 23.45], [9.666, 7.943, 19.83], [8.494, 4.376, 23.453], [4.612, 4.376, 21.982], [8.719, 3.67, 17.448], [8.497, 7.875, 23.457], [8.446, 9.626, 21.5], [0.153, 4.51, 18.096], [5.726, 2.625, 21.696], [3.197, 6.125, 21.498], [6.055, 7.877, 23.508], [9.588, 0.802, 19.865], [0.473, 9.624, 21.695], [4.223, 5.394, 15.055], [4.614, 0.874, 21.979], [7.2, 9.625, 23.086], [5.726, 6.127, 21.694], [0.281, 0.744, 10.943], [1.23, 9.561, 17.812], [2.081, 4.151, 16.176], [5.885, 7.898, 18.762], [2.278, 9.396, 12.294], [8.948, 5.893, 13.487], [1.624, 0.802, 19.543], [6.451, 9.396, 18.037], [1.824, 7.79, 19.521], [6.466, 4.644, 11.863], [8.733, 8.066, 13.485], [0.728, 2.593, 18.084], [1.903, 9.508, 14.389], [2.937, 5.74, 16.249], [8.923, 9.231, 15.418], [0.429, -0.042, 12.486], [4.33, 2.827, 15.459], [10.408, 2.473, 13.71], [4.024, 10.014, 11.625], [2.045, 1.538, 16.007], [1.492, 6.123, 17.608], [8.686, 2.544, 13.506]]}, "run_times": ["melt and quench of 2 cells with the learned potential PET-MAD, 64 runs (166 atoms): 2,093 to 8,731 s each on 4 vCPUs (AMD EPYC, Intel Xeon).", "r²SCAN relaxation, 128 runs (166 atoms): 123 to 1,197 s each on 16 vCPUs (AMD EPYC, Intel Xeon).", "HSE06 single point, 4 runs (166 atoms): 577 to 977 s each on 16 vCPUs (AMD EPYC, Intel Xeon)."]}